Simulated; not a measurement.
{"formula": "La2FeGeO6", "space_group": "P-1", "property": "phonon spectrum", "method": {"name": "harmonic phonons by finite displacements in r²SCAN+U", "program": "The DFT code for the forces and phonopy 4.13 for the interpolation, with our own scripts for the force constants and sums", "known_error": "In our tests of r²SCAN on magnetic insulators, mostly with a U, the highest optical frequency at Γ, without any longitudinal shift, was typically 1% from the measured one and at worst 35% (17 crystals), and the entropy, which lacks the spins' part, up to 22% too low (4)."}, "notes": ["The force constants are from frozen waves at 8 distinct wavevectors, on a superlattice that is at least 10 Å across.", "The LO–TO splitting is from Born charges and ε∞ found by perturbation theory with PBEsol+U, on the crystal as relaxed in PBEsol+U, with a U of 3.5 eV on Fe, so the longitudinal modes and the highest frequency are less sure than the rest.", "The sums over the modes are given whether or not the crystal survives to each temperature, and leave out anharmonicity, thermal expansion and the spins' part.", "An instability between the calculated wavevectors could be missed, as could a weak one to a uniform strain.", "The Debye temperature is that of a Debye spectrum with the same mean frequency, and can lie far from the usual one, which rests on the sound waves.", "The dispersion's lines are in the reciprocal axes of the conventional cell, and run from Γ up to the wave that doubles the primitive cell. A point with * is interpolated, which is least sure for the lowest branches, and can make a real mode imaginary. At ζ = 0 the longitudinal modes have their shift for that direction.", "Wavevectors q are in the reciprocal axes of the conventional cell.", "The remaining notes are on the crystal's structure and ground state.", "In our tests on oxides, the gap in r²SCAN with a U missed measured ones by 0.5 eV on average, and was about as often too wide as too narrow.", "r²SCAN+U can choose the wrong magnetic order, or give one to a crystal that really has none.", "With a U, an order of the d orbitals can distort a crystal far more than it really does."], "caution": "Some of these results are doubtful; see the notes after them.", "structure": {"cell": {"a": 5.465, "b": 5.482, "c": 5.528, "alpha": 61.04, "beta": 61.32, "gamma": 62.14}, "sites": [["La", "2i", 0.2471, 0.254, 0.2508], ["Fe", "1a", 0, 0, 0], ["Ge", "1h", 0.5, 0.5, 0.5], ["O", "2i", 0.1965, 0.3205, 0.7311], ["O", "2i", 0.2572, 0.8053, 0.6619], ["O", "2i", 0.3405, 0.7145, 0.1913]], "relaxed_in": "r²SCAN+U (U = 2.5 eV on Fe)", "starting_structure": "a calculated one from the Alexandria database"}, "values": {"has_imaginary_modes": false, "highest_frequency_cm-1": 701, "optical_frequencies_at_gamma_cm-1": [49, 88, 117, 124, 161, 163, 163, 174, 220, 241, 256, 270, 286, 293, 340, 363, 369, 379, 415, 426, 442, 449, 460, 559, 589, 614, 701], "frequencies_at_zone_boundary_cm-1": {"q = (1/2, 0, 1/2)": [52, 80, 94, 105, 123, 125, 153, 160, 160, 186, 195, 227, 234, 265, 283, 291, 312, 351, 365, 397, 402, 422, 441, 503, 513, 562, 571, 603, 615, 686], "q = (0, 1/2, 1/2)": [53, 82, 95, 99, 125, 134, 152, 153, 158, 187, 197, 216, 234, 275, 292, 294, 306, 351, 358, 397, 410, 416, 438, 505, 508, 561, 579, 602, 613, 686], "q = (0, 1/2, 0)": [69, 78, 83, 99, 102, 119, 147, 151, 166, 172, 220, 227, 235, 250, 282, 283, 296, 335, 368, 371, 383, 423, 487, 511, 518, 520, 543, 564, 677, 693], "q = (0, 0, 1/2)": [74, 81, 92, 97, 108, 118, 143, 144, 163, 186, 224, 229, 230, 242, 255, 287, 289, 338, 371, 372, 377, 422, 491, 506, 523, 525, 539, 561, 680, 696], "q = (1/2, 0, 0)": [76, 83, 98, 99, 112, 119, 140, 147, 164, 176, 223, 227, 230, 252, 273, 291, 296, 334, 365, 375, 391, 431, 482, 508, 522, 526, 533, 563, 676, 692], "q = (1/2, 1/2, 0)": [79, 83, 91, 92, 106, 132, 162, 166, 186, 189, 203, 217, 255, 258, 284, 295, 302, 349, 366, 398, 406, 417, 450, 503, 515, 574, 576, 591, 636, 673], "q = (1/2, 1/2, 1/2)": [79, 83, 94, 103, 113, 117, 185, 187, 192, 196, 219, 223, 239, 255, 292, 299, 305, 372, 385, 398, 409, 420, 453, 459, 507, 529, 553, 557, 670, 682]}, "dispersion_cm-1": {"(ζ, 0, 0)": {"ζ = 0": [0, 0, 0, 49, 88, 117, 131, 163, 163, 174, 186, 225, 247, 261, 285, 293, 294, 342, 364, 379, 412, 426, 442, 449, 460, 526, 561, 602, 651, 701], "ζ = 1/4*": [49, 55, 88, 97, 103, 113, 139, 148, 162, 169, 180, 226, 252, 267, 280, 285, 296, 336, 361, 383, 394, 433, 465, 472, 479, 531, 554, 589, 661, 699], "ζ = 1/2": [76, 83, 98, 99, 112, 119, 140, 147, 164, 176, 223, 227, 230, 252, 273, 291, 296, 334, 365, 375, 391, 431, 482, 508, 522, 526, 533, 563, 676, 692]}, "(0, ζ, 0)": {"ζ = 0": [0, 0, 0, 49, 88, 117, 128, 161, 163, 174, 190, 221, 247, 260, 274, 293, 300, 341, 369, 379, 415, 426, 442, 449, 460, 512, 567, 609, 652, 701], "ζ = 1/4*": [48, 52, 74, 92, 105, 119, 138, 149, 161, 169, 183, 222, 246, 268, 276, 287, 301, 336, 368, 378, 390, 429, 464, 474, 482, 520, 559, 594, 663, 698], "ζ = 1/2": [69, 78, 83, 99, 102, 119, 147, 151, 166, 172, 220, 227, 235, 250, 282, 283, 296, 335, 368, 371, 383, 423, 487, 511, 518, 520, 543, 564, 677, 693]}, "(0, 0, ζ)": {"ζ = 0": [0, 0, 0, 49, 88, 117, 128, 163, 163, 174, 190, 222, 242, 266, 273, 293, 299, 340, 364, 379, 415, 426, 442, 449, 460, 525, 571, 592, 659, 701], "ζ = 1/4*": [49, 54, 91, 92, 109, 113, 138, 150, 155, 175, 178, 223, 239, 264, 274, 286, 299, 336, 369, 375, 385, 433, 462, 472, 489, 529, 561, 582, 668, 700], "ζ = 1/2": [74, 81, 92, 97, 108, 118, 143, 144, 163, 186, 224, 229, 230, 242, 255, 287, 289, 338, 371, 372, 377, 422, 491, 506, 523, 525, 539, 561, 680, 696]}}, "density_of_states": {"bin_width_cm-1": 40, "percent_of_modes": [0, 5, 12, 7, 10, 7, 6, 9, 3, 9, 4, 4, 7, 4, 5, 1, 3, 3]}, "mean_frequency_cm-1": 314, "mean_frequency_by_element_cm-1": {"La": 126, "Fe": 224, "Ge": 284, "O": 397}, "debye_temperature_of_the_mean_frequency_K": 603, "widest_gap_cm-1": 16, "branch_groups": [{"branches": 17, "range_cm-1": [0, 316], "kinetic_energy_percent": {"O": 38, "La": 34, "Fe": 17, "Ge": 11}}, {"branches": 13, "range_cm-1": [332, 701], "kinetic_energy_percent": {"O": 89}}], "zero_point_energy_meV_per_atom": 58.4, "vibrational_free_energy_meV_per_atom": {"50 K": 58, "100 K": 56, "200 K": 45, "298 K": 26, "600 K": -70, "1000 K": -253}, "vibrational_entropy_J_per_K_mol_atoms": {"50 K": 1.7, "100 K": 6.1, "200 K": 14.9, "298 K": 22.3, "600 K": 37.7, "1000 K": 50.0}, "isochoric_heat_capacity_J_per_K_mol_atoms": {"50 K": 3.7, "100 K": 9.2, "200 K": 16.5, "298 K": 20.1, "600 K": 23.5, "1000 K": 24.4}, "isochoric_specific_heat_at_298_K_J_per_g_K": 0.4, "mean_on_site_force_constant_N_per_m": {"La": 176, "Fe": 185, "Ge": 414, "O": 175}, "rms_displacement_along_one_axis_at_298_K_Å": {"La": 0.078, "Fe": 0.069, "Ge": 0.058, "O": 0.095}, "rms_displacement_along_one_axis_at_0_K_Å": {"La": 0.034, "Fe": 0.039, "Ge": 0.033, "O": 0.06}, "rms_displacement_by_axis_at_298_K_Å": {"La": {"a": 0.079, "b": 0.08, "c": 0.079}, "Fe": {"a": 0.07, "b": 0.069, "c": 0.07}, "Ge": {"a": 0.058, "b": 0.058, "c": 0.059}, "O": {"a": 0.099, "b": 0.098, "c": 0.1}}}, "ground_state": {"method": "r²SCAN+U", "program": "dft", "energy_above_hull_meV_per_atom": 8, "magnetic_order": "antiferromagnetic"}, "notes_on_the_results": {"notes": ["The optical frequencies at Γ are without the shift of the longitudinal modes, which takes none above the highest.", "The zone's boundary is listed only where a wave doubles the cell. The softest mode there has 71% of its kinetic energy on La and 29% on O, and moves the atoms mostly along b. O moves furthest.", "The forces are those of its calculated antiferromagnetic order at 0 K.", "Its d or f orbitals are ordered, and how its modes split depends on which of their states the search found.", "The remaining notes are on the crystal's structure and ground state.", "The crystal's relaxation began in space group R-3 with 10 atoms in the primitive cell, and didn't keep that symmetry.", "The lowest calculated mixture of competing phases rests on the fitted energy of Fe, with which that metal's compounds are usually off by 0.1 eV for each of its atoms, and seldom by over 0.3. Alloys and other metal-rich compounds of Fe are left out in r²SCAN+U, and one of them might lower the mixture."]}, "run_times": {"this_property": ["r²SCAN+U single point, 151 runs (spin-polarised): from 35 s (20 atoms, 96 k-points) to 4.8 min (40 atoms, 48 k-points) on 16 vCPUs, summing to 6.7 h.", "PBEsol+U single point, 4 runs (20 atoms, spin-polarised): from 19 s (24 k-points, light settings) to 50 s (36 k-points) on 4 vCPUs (Intel Xeon), summing to 1.9 min.", "PBEsol+U single point (20 atoms, 168 k-points, spin-polarised): 54 s on 16 vCPUs (Intel Xeon).", "PBEsol+U search for the lowest filling of the orbitals, 2 runs (20 atoms, 12 k-points, spin-polarised, light settings): 24 to 28 s each on 4 vCPUs (Intel Xeon).", "PBEsol+U relaxation (20 atoms, 36 k-points, spin-polarised, 8 steps): 21 s on 16 vCPUs (AMD EPYC).", "PBEsol+U single point with band energies, 2 runs (20 atoms, 168 k-points, spin-polarised): 27 s (bands at 39 k-points) and 84 s (bands at 155 k-points) on 16 vCPUs.", "PBEsol+U DFPT permittivity and Born charges with their ground state (20 atoms, 64 k-points, further k-points of its own for the field's response, spin-polarised): 6.0 min on 16 vCPUs (Intel Xeon).", "phonopy, phonon spectrum and thermal properties from given force constants (10 atoms): 4 s on 4 vCPUs (AMD EPYC).", "phonopy, phonon density of states from given force constants (10 atoms): 3 s on 4 vCPUs (AMD EPYC).", "phonopy, phonon dispersion from given force constants (10 atoms): 1 s on 4 vCPUs (AMD EPYC).", "Together these used 110 vCPU-hours."]}}